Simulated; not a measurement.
{"formula": "YO(NO3)", "space_group": "Pcca", "property": "lattice thermal conductivity", "of": {"temperature_K": 300}, "method": {"name": "the phonons' Boltzmann equation with three-phonon, four-phonon and isotope scattering, and wave-like tunnelling between branches, on forces from r²SCAN+rVV10", "program": "The DFT code, and phono3py 4.13, with our own scripts for the force constants, the four-phonon rates and the isotopes' scattering", "known_error": "In our test of r²SCAN+rVV10 near 300 K on 14 crystals of layers or chains, and none of molecules, it was typically a factor of 1.4 from the measured value, and mostly too high. Our first tests had four-phonon rates from the quartic constants alone. With this record's method, on r²SCAN's or r²SCAN+rVV10's forces from the DFT code, 68 crystals' conductivities near 300 K lay a median of 12% above their measured values, and missed them by a factor of 1.3 on average. Most of those have no molecular ion."}, "notes": ["The crystal is taken as perfectly ordered, and any mixing of its elements on one kind of site, as in a solid solution, would usually lower the conductivity, and greatly if their masses differ widely.", "The conductivity is a mean over directions, for the perfect lattice as it is at 0 K, whether or not that survives to this temperature.", "The force constants were fitted to the forces in 58 randomly displaced supercells, with Born charges found by perturbation theory with r²SCAN.", "Across weak bonds the value is the least sure: in three layered crystals, other random supercells moved it by 11 to 24%, and the ratio of the best direction to the worst by up to 37%.", "The strongest bonds set the cubic forces' share, which says little of a loosely held atom.", "The carriers' medians are weighted by the heat that each mode carries, and that of the free path needn't be the product of the other two. These medians follow whichever modes still carry the heat, so more scattering can raise them.", "The carriers' speed along a direction is only its part that way, and the figures that name no direction are of the mean.", "Branches are counted from the lowest at each wavevector.", "The phonons' mesh has 245 wavevectors, and a listed mode's share of the heat is that of all its equivalent wavevectors together. The modes nearest Γ also stand for the longer waves that the mesh misses, so their shares, and those of the lowest frequencies, depend on the mesh.", "Tunnelling between branches is in the conductivity, and is left out of the shares of the heat and of the medians.", "An element's sites are numbered in the order in which the structure lists them.", "Wavevectors q are in the reciprocal axes of the conventional cell.", "The remaining notes are on the crystal's structure and ground state.", "The gap in r²SCAN+rVV10 is typically 20 to 30% too narrow, by our tests."], "caution": "The crystal's structure or ground state is in some doubt; see the notes after the results.", "values": {"conductivity_W_per_m_K": 3.7, "conductivity_by_axis_W_per_m_K": {"a": 4.8, "b": 1.1, "c": 5.1}, "isotopically_pure_conductivity_W_per_m_K": 3.7, "conductivity_in_100_nm_grains_W_per_m_K": 3.3, "conductivity_by_axis_within_one_100_nm_grain_W_per_m_K": {"a": 4.3, "b": 0.96, "c": 4.6}, "frequency_below_which_heat_is_carried_in_100_nm_grains_cm-1": {"50%": 110, "90%": 464}, "percent_of_heat_by_the_lowest_three_branches_in_100_nm_grains": 43, "lattice_thermal_diffusivity_mm2_per_s": 1.5, "isochoric_heat_capacity_MJ_per_m3_K": 2.4, "heat_carriers": {"median_free_path_nm": 6.9, "median_speed_km_per_s": 2.9, "median_lifetime_ps": 2.6, "percent_of_heat_capacity_that_carries_half_the_heat": 3.7}, "heat_carriers_along_the_best_direction": {"median_speed_km_per_s": 2.4, "median_lifetime_ps": 2.3, "percent_of_heat_capacity_that_carries_half_the_heat": 3.0}, "heat_carriers_along_the_worst_direction": {"median_speed_km_per_s": 1.5, "median_lifetime_ps": 4.7, "percent_of_heat_capacity_that_carries_half_the_heat": 0.35}, "frequency_below_which_heat_is_carried_cm-1": {"50%": 101, "90%": 457}, "percent_of_heat_by_frequency_cm-1": {"0 to 50": 15, "50 to 100": 34, "100 to 150": 15, "150 to 200": 10, "200 to 250": 5, "250 to 300": 1, "300 to 350": 1, "350 to 400": 5, "400 to 450": 4, "450 to 500": 6, "over 500": 4}, "percent_of_heat_by_branch": {"1": 16, "2": 17, "3": 15, "4": 5, "5": 3, "6": 1, "7 to 72": 43}, "modes_that_carry_the_most_heat": [{"branch": 3, "at": "q = (0, 0, 1/7)", "equivalent_wavevectors": 2, "frequency_cm-1": 56, "speed_km_per_s": 6.0, "lifetime_ps": 9.1, "percent_of_heat": 2.4}, {"branch": 3, "at": "q = (1/7, 0, 0)", "equivalent_wavevectors": 2, "frequency_cm-1": 56, "speed_km_per_s": 6.0, "lifetime_ps": 8.4, "percent_of_heat": 2.2}, {"branch": 3, "at": "q = (0, 1/5, 1/7)", "equivalent_wavevectors": 4, "frequency_cm-1": 60, "speed_km_per_s": 5.2, "lifetime_ps": 6.1, "percent_of_heat": 1.9}, {"branch": 2, "at": "q = (1/7, 1/5, 1/7)", "equivalent_wavevectors": 8, "frequency_cm-1": 53, "speed_km_per_s": 3.5, "lifetime_ps": 6.5, "percent_of_heat": 1.8}, {"branch": 2, "at": "q = (1/7, 0, 0)", "equivalent_wavevectors": 2, "frequency_cm-1": 32, "speed_km_per_s": 3.6, "lifetime_ps": 15, "percent_of_heat": 1.4}, {"branch": 3, "at": "q = (1/7, 1/5, 0)", "equivalent_wavevectors": 4, "frequency_cm-1": 63, "speed_km_per_s": 5.1, "lifetime_ps": 4.6, "percent_of_heat": 1.4}, {"branch": 2, "at": "q = (1/7, 0, 1/7)", "equivalent_wavevectors": 4, "frequency_cm-1": 48, "speed_km_per_s": 3.7, "lifetime_ps": 8.3, "percent_of_heat": 1.4}, {"branch": 3, "at": "q = (0, 1/5, 0)", "equivalent_wavevectors": 2, "frequency_cm-1": 31, "speed_km_per_s": 3.9, "lifetime_ps": 16, "percent_of_heat": 1.3}], "heat_capacity_weighted_anharmonic_linewidth_percent_of_frequency": 1.8, "cubic_forces_at_classical_thermal_displacements_percent_of_harmonic": 13, "four_phonon_percent_of_heat_carrying_phonons_scattering": 10, "tunnelling_percent_of_conductivity": 10}, "structure": {"cell": {"a": 5.449, "b": 9.186, "c": 5.45}, "sites": [["Y", "4c", 0, 0.1228, 0.25], ["N", "4c", 0, 0.6435, 0.25], ["O", "4c", 0, 0.5136, 0.25], ["O", "4d", 0.25, 0, 0.0105], ["O", "8f", 0.1404, 0.2823, 0.8926]], "relaxed_in": "r²SCAN+rVV10", "starting_structure": "a calculated one from the Alexandria database"}, "ground_state": {"method": "r²SCAN+rVV10", "program": "dft", "energy_above_hull_meV_per_atom": 0, "magnetic_order": "none"}, "notes_on_the_results": {"notes": ["The isotopes' scattering is by Tamura's formula, with each atom's density of modes from our own sum over 13,888 wavevectors, in place of phono3py's widths.", "The four-phonon rates are our own sum of the golden rule. Beside the quartic constants, their amplitude has the cubic ones in second order, which cancel much of the quartic term where stiff bonds swing.", "Resonances, which the three-phonon rates already count, are subtracted from the four-phonon ones, and a rate that then falls below zero is set to zero.", "The conductivity would be 12% higher without four-phonon scattering, and 1% lower in the relaxation-time approximation.", "Our own correction for the longest sound waves, which phono3py's mesh samples poorly, gives 9% of the conductivity.", "The grains' walls are taken to scatter every phonon. The conductivity in grains includes 0.39 W/(m K) of tunnelling, which was calculated again with the walls' scattering added to the modes' widths. The values by axis within one grain include tunnelling.", "Tunnelling isn't calculated again for the mean values without four-phonon scattering and with one isotope of each element, but is held at 0.38 W/(m K).", "By the fitted force constants, the lowest optical mode at Γ is 62 cm⁻¹, with 86% of its kinetic energy on O (84% on O1); and the lowest mode of the waves that double the cell, at q = (0, 1/2, 0), is 37 cm⁻¹, moving the atoms mostly along c, with 64% of its kinetic energy on Y and 32% on O (17% on O3 and 11% on O2). Under 40 cm⁻¹ the fit can be off by tens of cm⁻¹, and can hide a weak instability. A mode can be low because its atoms are heavy, so these shares needn't show which atom is held most loosely.", "A separate calculation of its harmonic spectrum, by frozen waves, found no imaginary mode at its own wavevectors.", "The remaining notes are on the crystal's structure and ground state.", "The crystal's relaxation moved far from the starting structure.", "Only estimates put some other structures of this formula higher, so one may still be lower. They rest partly on a stored DFT result in the DFT code's r²SCAN, shifted by a fit to the scale of the DFT code's r²SCAN+rVV10, and partly on a structure that a learned potential relaxed, and DFT didn't."]}, "run_times": {"this_property": ["Drawing of randomly displaced supercells: 2 s on 4 vCPUs (AMD EPYC).", "r²SCAN+rVV10 single point, 62 runs: from 5 s (72 atoms, 4 k-points) to 23 s (120 atoms, 2×2×2 k-mesh) on 16 vCPUs (AMD EPYC), summing to 12 min.", "r²SCAN DFPT permittivity and Born charges with their ground state (24 atoms, 36 k-points, further k-points of its own for the field's response): 15 s on 16 vCPUs (AMD EPYC).", "phono3py and our own script, phonon Boltzmann transport with three-phonon scattering and randomly sampled four-phonon processes, after a fit of force constants to given forces (24 atoms, 245 three-phonon q-points): 25 min on 16 vCPUs (Intel Xeon).", "Together these used 9.8 vCPU-hours."]}}